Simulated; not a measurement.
{"formula": "C16H11NO", "space_group": "P-1", "property": "spin–orbit splittings at the band edges", "method": {"name": "r²SCAN with spin–orbit coupling", "program": "dft", "known_error": "In our tests on 11 semiconductors with no atom heavier than tellurium, r²SCAN's split-off energies were typically 5% under the measured ones (in Carrier and Wei, arXiv:cond-mat/0403409), while its gaps are usually too narrow, and its spin splittings have had only one test against measurement (Sakano et al., arXiv:1205.3005)."}, "notes": ["The bands, and so the gap, were made self-consistent with spin–orbit coupling, with no atom moved.", "The crystal has an inversion, which with time reversal keeps every level twofold, so no band's spins are split.", "Coordinates of k are in the reciprocal axes of the conventional cell.", "The remaining notes are on the crystal's structure and ground state.", "In a crystal of molecules, the gap in r²SCAN+rVV10 was typically 35 to 45% narrower than by G₀W₀ in our tests."], "values": {"r²SCAN_gap_without_the_coupling_eV": 2.25, "r²SCAN_gap_with_the_coupling_eV": 2.25, "valence_top_at": "near k = (−0.46, 0.08, 0.13)", "conduction_bottom_at": "zone-boundary point k = (0.5, 0, 0.5)", "valence_spin_splitting_meV": 0, "valence_spin_splitting_coefficient_α_eV_Å": 0, "conduction_spin_splitting_meV": 0, "conduction_spin_splitting_coefficient_α_eV_Å": 0}, "structure": {"cell": {"a": 5.669, "b": 8.832, "c": 12.494, "alpha": 86.46, "beta": 79.1, "gamma": 77.16}, "sites": [["C", "2i", 0.0359, 0.0196, 0.2884], ["C", "2i", 0.0453, 0.0578, 0.794], ["C", "2i", 0.1258, 0.1231, 0.8575], ["C", "2i", 0.1804, 0.9371, 0.6169], ["C", "2i", 0.2101, 0.3121, 0.4472], ["C", "2i", 0.2176, 0.1946, 0.9274], ["C", "2i", 0.2385, 0.4655, 0.1227], ["C", "2i", 0.2573, 0.913, 0.3261], ["C", "2i", 0.2506, 0.3642, 0.5279], ["C", "2i", 0.2991, 0.2607, 0.9903], ["C", "2i", 0.3007, 0.4247, 0.6155], ["C", "2i", 0.3265, 0.5281, 0.2015], ["C", "2i", 0.3512, 0.481, 0.6926], ["C", "2i", 0.3852, 0.3349, 0.0665], ["C", "2i", 0.38, 0.7234, 0.9077], ["C", "2i", 0.439, 0.54, 0.7764], ["H", "2i", 0.0216, 0.7755, 0.7857], ["H", "2i", 0.0569, 0.515, 0.1053], ["H", "2i", 0.1224, 0.878, 0.5555], ["H", "2i", 0.1753, 0.2676, 0.3746], ["H", "2i", 0.2066, 0.8098, 0.3682], ["H", "2i", 0.2158, 0.6275, 0.247], ["H", "2i", 0.2409, 0.0404, 0.5798], ["H", "2i", 0.3243, 0.9757, 0.3824], ["H", "2i", 0.2603, 0.8236, 0.9498], ["H", "2i", 0.3345, 0.8588, 0.6455], ["H", "2i", 0.4046, 0.8781, 0.2568], ["O", "2i", 0.1165, 0.156, 0.2434], ["N", "2i", 0.2943, 0.6638, 0.8322]], "relaxed_in": "r²SCAN+rVV10", "starting_structure": "a measured one from the Crystallography Open Database"}, "ground_state": {"method": "r²SCAN+rVV10", "program": "dft", "energy_above_hull_meV_per_atom": 438, "magnetic_order": "none"}, "notes_on_the_results": {"notes": ["Without the coupling, neither edge is a threefold level that lies clear of the other bands, so no split-off energy is given.", "The remaining notes are on the crystal's structure and ground state.", "Its volume ends 5% smaller than in the measured structure from which it began. The calculation leaves out thermal and zero-point expansion."]}, "run_times": {"this_property": ["r²SCAN single point, 2 runs (58 atoms): 12 s (18 k-points) and 29 s (72 k-points) on 16 vCPUs (Intel Xeon).", "r²SCAN single point with band energies, 2 runs (58 atoms, 18 k-points): 19 s (bands at 53 k-points) and 40 s (bands at 87 k-points) on 16 vCPUs (Intel Xeon).", "r²SCAN+SOC single point with band energies (58 atoms, 18 k-points, with a search for the band edges over many further k-points): 36 s on 16 vCPUs (Intel Xeon).", "Together these used 36 vCPU-minutes."]}}